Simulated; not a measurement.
{"material": "amorphous Sn₈₀Zn₂₀ oxide", "nominal_atomic_percent": {"O": 64.29, "Sn": 28.57, "Zn": 7.14}, "how_its_cells_were_made": "The learned potential PET-MAD-S 1.6 cooled 6 melts of about 98 atoms (starting temperature 3100 to 4100 K) at 76 to 210 K/ps, with its pressure corrected to DFT's, to 45% of their starting temperature, and then to 300 K in a few ps. VASP, in r²SCAN+rVV10 without spin, then relaxed each glass's atoms and volume at 0 K. Springs kept the hot anions from pairing. So fast a quench leaves more disorder than a real glass has, and the composition may really crystallise or unmix.", "cells": 6, "density": {"method": "The volume that VASP's r²SCAN+rVV10 gave after the learned potential's quench.", "known_error": "It was 4% from the measured density (root mean square) in 45 oxide glasses and dense films.", "g_per_cm3": 6.49}, "thermal_conductivity": {"method": "Calculated by the harmonic theory of Allen and Feldman, in r²SCAN+rVV10 without spin, by our plane-wave PAW DFT code. That relaxed each cell's atoms again at its volume, to 0.003 eV/Å, and found its force constants by perturbation theory, at 500 eV and Γ. They were interpolated to 4×4×4 wavevectors, with the long-ranged forces of the Born charges. A mode's diffusivity sums its couplings to the others by the heat flux, and we gave that sum's delta function a Gaussian's standard deviation of 1 to 1.1 meV, which is four spacings of the lower half of the modes. The modes have Bose–Einstein statistics, and the structure is frozen at every temperature. Anharmonicity, the long free paths of sound waves, any electrons' heat and a film's interfaces are left out.", "known_error": "It usually reads low, and it failed its check on films. For about 55 bulk oxide glasses at room temperature, it gave a median 0.8 of the measured value, and 0.65 to 1.1 for eight in ten. About a quarter of those were measured as diffusivities, which we multiplied by our own heat capacities. For 19 oxide and nitride films the median was 0.8 too, but that range was 0.5 to 1.6, and it predicted the changes between one laboratory's films no better than assuming none. In–Zn and In–Ga–Zn oxides read 0.45 to 0.75, and no oxide of Hf or Zr could be checked. Other temperatures are nearly unchecked, and the cold values can be much lower still, as Si₃N₄'s was at 100 K.", "numerical_tests": "In tests on three to fourteen oxide cells each, other k-points, a higher cutoff or HSE06 moved the value at 300 K by under 2%. Twice the atoms moved Al₂O₃'s by 2%, and SiO₂'s by −1 ± 8%. VASP's force constants, with our own sum, agreed within 3% in two cells.", "cautions": ["Some of these results are doubtful; see the notes after them."], "at_300_k_w_per_m_k": 0.817, "its_standard_error_over_the_cells": 0.02, "by_cell_at_300_k_w_per_m_k": {"1": 0.783, "2": 0.811, "3": 0.76, "4": 0.867, "5": 0.826, "6": 0.854}, "thermal_diffusivity_at_300_k_mm2_per_s": 0.325, "by_temperature_w_per_m_k": {"100 K": 0.44, "150 K": 0.588, "200 K": 0.692, "250 K": 0.765, "300 K": 0.817, "400 K": 0.88, "500 K": 0.915, "600 K": 0.936}, "notes_on_the_results": {"cautions": ["In cell 5, some interpolated modes away from Γ are imaginary, and are left out."]}}, "minimum_thermal_conductivity": {"method": "Cahill and Pohl's formula, for comparison, with the speeds of sound from Voigt's averages of VASP's r²SCAN+rVV10 elastic constants. For those a learned potential proposed how the ions follow a strain.", "known_error": "For about 75 oxides and nitrides, the value at 300 K was a median 1.0 times the measured one, and 0.7 to 1.6 for eight in ten. Such cells' Young's moduli average about a fifth under the measured ones, so the speeds are probably a tenth low.", "longitudinal_and_transverse_speeds_km_per_s": [5.23, 2.64], "at_300_k_w_per_m_k": 0.96, "at_high_temperature_w_per_m_k": 1.1}, "thermodynamics": {"method": "Our harmonic sums over the same r²SCAN+rVV10 modes of our DFT code, at constant volume.", "known_error": "They weren't checked against measurements. They leave out anharmonicity, expansion, the glass transition and the configurational entropy.", "heat_capacity_j_per_g_k": {"100 K": 0.164, "150 K": 0.244, "200 K": 0.307, "250 K": 0.353, "300 K": 0.388, "400 K": 0.432, "500 K": 0.456, "600 K": 0.471}, "vibrational_entropy_at_300_k_j_per_k_and_mole_of_atoms": 20.2, "zero_point_energy_mev_per_atom": 67.2}, "vibrations": {"method": "Our sums over the same harmonic r²SCAN+rVV10 modes and Allen–Feldman diffusivities of our DFT code, with the cells pooled. A participation ratio is 1 where all atoms share a mode's energy equally.", "known_error": "They weren't checked against measurements. In four cells of various glasses, VASP's wavenumbers agreed within about 5 cm⁻¹ (root mean square). So small a cell describes the lowest band poorly, and overstates a localised mode's participation ratio.", "columns": ["per cent of the modes", "their mean diffusivity in mm²/s", "per cent of the conductivity at 300 K", "their mean participation ratio at Γ", "per cent of the infrared intensity at Γ, by the Born charges of every cell"], "by_wavenumber_per_cm": {"0 to 50": [1.5, 0.945, 5.8, 0.16, 0.2], "50 to 100": [7.4, 0.5, 14.8, 0.26, 0.9], "100 to 150": [10.5, 0.429, 17.7, 0.31, 1.8], "150 to 200": [9.8, 0.396, 14.9, 0.36, 4.0], "200 to 250": [9.2, 0.322, 11.0, 0.4, 6.9], "250 to 300": [7.9, 0.246, 6.9, 0.38, 7.8], "300 to 350": [6.5, 0.218, 4.7, 0.33, 10.2], "350 to 400": [5.6, 0.204, 3.6, 0.26, 9.3], "400 to 450": [6.1, 0.232, 4.1, 0.25, 11.7], "450 to 500": [6.1, 0.262, 4.3, 0.28, 11.3], "500 to 550": [6.4, 0.26, 4.1, 0.27, 11.1], "550 to 600": [5.5, 0.241, 2.9, 0.24, 8.4], "600 to 650": [5.4, 0.224, 2.4, 0.22, 6.0], "650 to 700": [4.8, 0.186, 1.6, 0.18, 4.2], "700 to 750": [4.0, 0.137, 0.9, 0.12, 3.3], "750 to 800": [2.4, 0.062, 0.2, 0.06, 2.1], "800 to 850": [0.8, 0.039, 0.0, 0.03, 0.7], "850 to 900": [0.1, 0.003, 0.0, 0.02, 0.1]}}, "dielectric_response": {"method": "Perturbation theory in r²SCAN+rVV10 by our DFT code, on a shifted 2×2×2 mesh, with the ions' part from the harmonic modes at Γ. One soft mode can dominate that part in a cell, so these are medians over every cell.", "known_error": "These weren't themselves checked against measurements. In 356 oxide cells both constants were a median 2% above those of a method in VASP, whose static constant erred by about 25% against measured oxides. That one was 1.6 to 1.8 times too high for five of nine films with much La or Zr, and only 0.4 to 0.6 of the four highest measured constants, those of Nb₂O₅, SrTa₂O₆, LaLuO₃ and a bismuth borate.", "electronic_dielectric_constant": 4.32, "static_dielectric_constant": 15.7, "mean_born_charges_e": {"O": -2.08, "Sn": 4.1, "Zn": 2.27}}, "notes_on_the_results": {"remarks": ["1 of the 6 melts showed Bragg peaks at first, and ended amorphous only when cooled again, faster."]}, "run_times": ["r²SCAN+rVV10 relaxation, perturbation theory with a field and Allen–Feldman sums in our DFT code, 6 runs (98 to 101 atoms): 569 to 861 s each on 16 vCPUs (AMD EPYC)."]}